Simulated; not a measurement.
{"formula": "Ba2Sr3", "space_group": "R-3m", "property": "electric field gradients and quadrupole couplings", "method": {"name": "r²SCAN", "program": "dft", "known_error": "In our tests on 74 crystals, none a known magnet or with a U, 83 quadrupole couplings lay typically 10% from the measured ones, but small ones can be far off, and in four salts with nearly degenerate d orbitals Fe's Mössbauer splittings were mostly 1.6 to 3 times too large."}, "caution": "Some of these results are doubtful; see the notes after them.", "structure": {"cell": {"a": 4.407, "c": 54.292}, "sites": [["Ba", "6c", 0, 0, 0.4005], ["Sr", "3a", 0, 0, 0], ["Sr", "6c", 0, 0, 0.199]], "relaxed_in": "r²SCAN", "starting_structure": "a calculated one from the Alexandria database"}, "values": {"sites": null}, "ground_state": {"method": "r²SCAN", "program": "dft", "energy_above_hull_meV_per_atom": 0, "magnetic_order": "ferrimagnetic"}, "notes_on_the_results": {"notes": ["The run for the nuclei lost most of the crystal's weak moments, so its values aren't those of the magnetic state.", "The gradients are for atoms at rest. Vzz is the tensor's principal value of largest size, in 10²¹ V/m², and η its asymmetry. C_Q is the size of eQVzz/h, for ¹³⁷Ba, which has spin 3/2 and Q = +236 mb (Stone, IAEA, INDC(NDS)-0833, 2021). A site's number counts its element's sites in the structure's order. None is given as a value, since a gradient at Ba didn't settle.", "The gradient at Ba didn't settle, since its Vzz of about −3.77 changes by 2.41 on a coarser mesh of k-points.", "Vzz at other sites: Sr1 −0.54, Sr2 +0.16. Vzz at Sr is unsure, since it changes much with the k-points.", "At another element's site that isn't called unsure, a coarser mesh of k-points may change the gradient by up to a quarter, or by 0.04 × 10²¹ V/m² where it is small.", "The remaining notes are on the crystal's structure and ground state.", "DFT often gives a metal weak moments that the real one lacks, so this one's may not be real."]}, "run_times": {"this_property": ["r²SCAN single point with electric field gradients, 2 runs (5 atoms, spin-polarised): 4.0 min (1,600 k-points) and 6.0 min (675 k-points) on 16 vCPUs (AMD EPYC)."]}}